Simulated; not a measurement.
{"formula": "BaCaTe4", "space_group": "P4/nbm", "property": "spin–orbit splittings at the band edges", "method": {"name": "r²SCAN with spin–orbit coupling", "program": "dft", "known_error": "In our tests on 11 semiconductors with no atom heavier than tellurium, r²SCAN's split-off energies were typically 5% under the measured ones (in Carrier and Wei, arXiv:cond-mat/0403409), while its gaps are usually too narrow, and its spin splittings have had only one test against measurement (Sakano et al., arXiv:1205.3005)."}, "notes": ["The bands, and so the gap, were made self-consistent with spin–orbit coupling, with no atom moved.", "The crystal has an inversion, which with time reversal keeps every level twofold, so no band's spins are split.", "Coordinates of k are in the reciprocal axes of the conventional cell."], "caution": "The crystal's structure or ground state is in some doubt; see the notes after the results.", "values": {"r²SCAN_gap_without_the_coupling_eV": 0.51, "r²SCAN_gap_with_the_coupling_eV": 0.46, "valence_top_at": "Γ", "conduction_bottom_at": "near k = (0.27, 0.27, 0)", "valence_spin_splitting_meV": 0, "valence_spin_splitting_coefficient_α_eV_Å": 0, "conduction_spin_splitting_meV": 0, "conduction_spin_splitting_coefficient_α_eV_Å": 0}, "structure": {"origin_choice": 2, "cell": {"a": 7.005, "c": 8.461}, "sites": [["Ba", "2a", 0.25, 0.25, 0], ["Ca", "2b", 0.25, 0.25, 0.5], ["Te", "8m", 0.1091, 0.8909, 0.2734]], "relaxed_in": "r²SCAN+rVV10", "starting_structure": "a calculated one from the Alexandria database"}, "ground_state": {"method": "r²SCAN+rVV10", "program": "dft", "energy_above_hull_meV_per_atom": 34, "magnetic_order": "none"}, "notes_on_the_results": {"notes": ["Without the coupling, neither edge is a threefold level that lies clear of the other bands, so no split-off energy is given.", "The remaining notes are on the crystal's structure and ground state.", "In r²SCAN+rVV10, a gap as narrow as this crystal's is often half the real one, or less."]}, "run_times": {"this_property": ["r²SCAN single point, 2 runs (12 atoms): 8 s (36 k-points) and 15 s (96 k-points) on 4 vCPUs.", "r²SCAN single point with band energies, 2 runs (12 atoms, 64 k-points): 14 s (bands at 10 k-points) and 2.0 min (bands at 39 k-points) on 4 vCPUs.", "r²SCAN+SOC single point with band energies (12 atoms, 36 k-points, with a search for the band edges over many further k-points): 26 s on 16 vCPUs (AMD EPYC).", "Together these used 17 vCPU-minutes."]}}